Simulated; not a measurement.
{"formula": "Cu3ScS3", "space_group": "R-3", "property": "dielectric response", "method": {"name": "r²SCAN perturbation theory, at 0 K", "program": "dft", "known_error": "In our tests against measurements, in r²SCAN, electronic permittivities over 5, in transition metals' compounds, were typically 16% too high (12 crystals), and static ones under 20 in those compounds were 13% off (10, mostly measured at room temperature)."}, "notes": ["In our tests on crystals that have gaps under 1.5 eV and no Pb or Bi, the electronic permittivity was up to 40% off.", "Our six compounds of Cu had electronic permittivities 15 to 38% too high.", "The indices and the reflectance, at normal incidence, hold well below the gap and above the vibrations, and the polarisability is by Clausius and Mossotti's relation. A single permittivity is a mean over directions, and the single index and the reflectance follow from the mean electronic permittivity. The principal indices are listed lowest first, and the birefringence is their spread.", "Tensors have x along a and y in the plane of a and b, and a Born tensor is that of the atom at its site's listed position, with a row for each direction of the field.", "The listed frequencies are harmonic, at Γ and transverse, with each degenerate set given once. Stability away from Γ wasn't calculated.", "The remaining notes are on the crystal's structure and ground state.", "r²SCAN puts Cu's and Ag's filled d levels too high, so such a compound's gap is typically 0.6 to 1.1 eV too narrow, and can close."], "caution": "Some of these results are doubtful; see the notes after them.", "values": {"static_permittivity": 19.7, "electronic_permittivity": 10.5, "ionic_permittivity": 9.19, "refractive_index": 3.24, "principal_refractive_indices": [3.149, 3.149, 3.416], "birefringence": 0.267, "reflectance_below_the_gap": 0.279, "electronic_polarisability_Å3_per_formula_unit": 20.6, "static_permittivity_tensor": [[18.8, 0, 0], [0, 18.8, 0], [0, 0, 21.5]], "electronic_permittivity_tensor": [[9.92, 0, 0], [0, 9.92, 0], [0, 0, 11.7]], "born_charges_e": [{"site": "Cu", "mean": 0.68, "tensor": [[0.75, 0.05, -0.04], [0.03, 0.66, 0.1], [-0.04, 0.19, 0.64]]}, {"site": "Sc", "mean": 4.85, "tensor": [[4.57, -0.01, 0], [0.01, 4.57, 0], [0, 0, 5.4]]}, {"site": "S", "mean": -2.3, "tensor": [[-2.55, -0.45, 0.3], [-0.44, -1.9, -0.46], [0.44, -0.72, -2.44]]}], "infrared_active_frequencies_cm-1": [85, 88, 103, 114, 138, 165, 235, 244, 263, 291, 308, 334], "permittivity_that_each_adds": [0.09, 0.02, 0.01, 0.67, 0.54, 0.55, 4.11, 2.25, 0.35, 0.43, 0.16, 0.01], "other_optical_frequencies_cm-1": [79, 82, 90, 106, 108, 115, 143, 187, 256, 260, 281, 316, 321, 324], "highest_polar_longitudinal_frequency_cm-1": 340}, "structure": {"cell": {"a": 6.534, "c": 18.449}, "sites": [["Cu", "18f", 0.0001, 0.335, 0.1239], ["Sc", "6c", 0, 0, 0.3337], ["S", "18f", 0.0014, 0.3388, 0.9204]], "relaxed_in": "r²SCAN", "starting_structure": "a calculated one from the Materials Project"}, "ground_state": {"method": "r²SCAN", "program": "dft", "energy_above_hull_meV_per_atom": 10, "magnetic_order": "none"}, "notes_on_the_results": {"notes": ["The k-mesh may be coarse for the vibrations. It wasn't refined further, since a small error in their forces would change the static permittivity by under 4%.", "The least direct gap is only 1.36 eV in r²SCAN, whose gaps are usually too narrow, so the electronic permittivity and the figures that grow with it may be too large. In our tests r²SCAN's ε∞ was 7% above measurement in GaAs, but 29% in Cu₂O, whose band edge has d states.", "Of the 9.19 that the ions add to the mean permittivity, 4.11 comes from the vibration at 235 cm⁻¹ (kinetic energy 62% S, 22% Sc and 15% Cu) and 2.25 from that at 244 cm⁻¹ (62% Sc and 34% S). The lowest vibration that adds 0.1 or more is at 114 cm⁻¹ (83% Cu and 12% S), and adds 0.67. The polar vibrations' mean frequency, weighted by what each adds and taken over inverse squares, is 200 cm⁻¹. That leaves out those under 88 cm⁻¹, which together add only 0.09.", "The lowest optical vibration's kinetic energy is 91% Cu, and the highest one's 96% S.", "The structure's symmetry forbids piezoelectricity."]}, "run_times": {"this_property": ["r²SCAN DFPT Γ-point phonons, permittivity and Born charges with their ground state (14 atoms, 100 k-points, further k-points of its own for the field's response): 5.7 min on 4 vCPUs (Intel Xeon 6975P-C)."]}}